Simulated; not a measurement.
{"formula": "Ag2PbGeS4", "space_group": "Ama2", "property": "refractive index and optical absorption", "method": {"name": "r²SCAN with spin–orbit coupling, by independent particles, with the shift that would give HSE06's gap without the coupling, and without excitons, local fields or phonons", "program": "dft", "known_error": "In our tests it missed 15 measured gaps of compounds of Tl, Pb or Bi by 0.4 eV on average, mostly too low, and eight refractive indices were 4% too high."}, "notes": ["Each transition is smeared by 0.1 eV, which limits how well an onset is placed.", "The remaining notes are on the crystal's structure and ground state.", "r²SCAN puts Cu's and Ag's filled d levels too high, so such a compound's gap is typically 0.6 to 1.1 eV too narrow, and can close.", "With spin–orbit coupling a gap in r²SCAN is usually too narrow, so it needn't be nearer the real one than the gap without."], "caution": "Some of these results are doubtful; see the notes after them.", "structure": {"cell": {"a": 10.184, "b": 10.399, "c": 6.887}, "sites": [["Ag", "8c", 0.099, 0.117, 0], ["Pb", "4a", 0, 0, 0.484], ["Ge", "4b", 0.25, 0.2986, 0.4461], ["S", "4b", 0.25, 0.1172, 0.6148], ["S", "4b", 0.25, 0.4599, 0.6574], ["S", "8c", 0.0692, 0.3025, 0.2628]], "relaxed_in": "r²SCAN", "starting_structure": "a calculated one from the Materials Project"}, "values": {"refractive_index_at_long_wavelengths": 2.77, "electronic_permittivity": 7.67, "refractive_index_at_589_nm": 3.17, "refractive_index_at_589_nm_by_polarisation": {"along a": 3.26, "along b": 3.11, "along c": 3.14}, "birefringence_at_long_wavelengths": 0.066, "birefringence_at_589_nm": 0.156, "abbe_number": null, "onset_of_direct_absorption_at_1_per_μm_eV": 2.0, "onset_above_band_gap_eV": 0.11, "onset_of_direct_absorption_at_10_per_μm_eV": 2.71, "direct_absorption_at_589_nm_per_μm": 2.4, "efficiency_of_an_ideal_solar_cell_0.5_μm_thick_by_direct_absorption_percent": 21.7}, "ground_state": {"method": "r²SCAN", "program": "dft", "energy_above_hull_meV_per_atom": 0, "magnetic_order": "none"}, "notes_on_the_results": {"notes": ["Every transition is moved up by 0.53 eV, which without the coupling would make the least direct gap 2.33 eV, as in HSE06. The coupling narrows r²SCAN's least direct gap by 0.42 eV, to 1.38 eV, which the shift makes 1.91 eV. It narrows r²SCAN's band gap by 0.42 eV, and the same change turns the 2.31 eV in HSE06 into 1.88 eV.", "The absorption at 589 nm is rough: near that height above the edge, a sum on this k-mesh without the coupling is up to 30% off the converged absorption. The absorption that is given below without the coupling is the converged one.", "The polarisations' onsets lie close together: their spread, from where one reaches 1 per μm to where all do, is 0.07 eV.", "Up to 9 eV, the mean ε₂, smoothed, has peaks of 9.1 at 4.2 eV and 9.0 at 5.6 eV.", "Light of 589 nm lies above the direct gap, so the index there is the real part of a complex one, which we haven't tested and which can change fast with the wavelength. The mean index rises by 0.2790 from 656 to 486 nm, for an Abbe number of 7.8, which doesn't count, since the crystal absorbs at or near those wavelengths.", "Sunlight (AM1.5G) offers 17.4 mA/cm² above the band gap of 1.88 eV, of which a film 500 nm thick on a mirror, with no reflection at its front, absorbs 14.9. With only the radiative loss of a perfect absorber with that gap, a film's efficiency would be 21.7%.", "Without the coupling, by the same functional and shift, absorption would reach 1 per μm at 2.44 eV, which is 0.13 eV above its band gap of 2.31 eV; the spread between polarisations would be 0.16 eV; the index at 589 nm would be 2.99; a film's efficiency would be 13.4%."]}, "run_times": {"this_property": ["r²SCAN single point (16 atoms, 32 k-points): 15 s on 4 vCPUs (AMD EPYC).", "HSE06 single point with band energies (16 atoms, 32 k-points, bands at 3 k-points): 52 s on 16 vCPUs (AMD EPYC).", "r²SCAN+SOC single point with band energies (16 atoms, 32 k-points, with a search for the band edges over many further k-points): 27 s on 16 vCPUs (AMD EPYC).", "r²SCAN+SOC single point with independent-particle optics (16 atoms, 63 k-points, 1,701-point k-mesh for the optics, 136 empty bands): 48 min on 32 vCPUs (AMD EPYC).", "r²SCAN single point with independent-particle optics (16 atoms, 63 k-points, 1,701-point k-mesh for the optics, 68 empty bands): 7.4 min on 16 vCPUs (AMD EPYC).", "r²SCAN single point with independent-particle optics (16 atoms, 48 k-points, 68 empty bands): 9.0 min on 4 vCPUs (AMD EPYC).", "Together these used 29 vCPU-hours."]}}